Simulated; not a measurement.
{"formula": "La4CoGe2", "space_group": "P2_1/m", "property": "plasma frequency and Fermi velocity", "method": {"name": "r²SCAN", "program": "The DFT code and BoltzTraP2 26.3.1", "known_error": "In our tests on 28 metals, its plasma frequencies missed the measured ones by 13% in the median and were mostly too high, most of all in the magnets Fe and FeSn, at 1.7 and 2.6 times the measured."}, "notes": ["BoltzTraP2 interpolated the bands from 424 irreducible k-points. The sums over the Fermi surface are at 300 K, without spin–orbit coupling. The plasma frequency is Drude's, unscreened. All electrons are taken to have one mean free path λ, which isn't calculated. Correlations that make electrons heavier are left out.", "The remaining notes are on the crystal's structure and ground state.", "r²SCAN puts the magnetic metals Cr, Fe and Co too low in energy beside many of their compounds, so one that has been made can seem unstable, most of all where that element is among its competing phases."], "structure": {"cell": {"a": 6.495, "b": 6.765, "c": 8.799, "beta": 98.59}, "sites": [["La", "2e", 0.175, 0.25, 0.0631], ["La", "2e", 0.8344, 0.25, 0.6442], ["La", "4f", 0.3395, 0.5016, 0.7159], ["Co", "2e", 0.4789, 0.25, 0.4036], ["Ge", "2e", 0.1171, 0.25, 0.3972], ["Ge", "2e", 0.6854, 0.25, 0.9624]], "relaxed_in": "r²SCAN", "starting_structure": "a calculated one from the Alexandria database"}, "values": {"plasma_frequency_eV": 2.09, "rms_fermi_velocity_1e5_m_per_s": 3.21, "resistivity_times_mean_free_path_1e-16_ohm_m2": 37.5, "lowest_plasma_frequency_eV": 1.46, "highest_plasma_frequency_eV": 2.56, "resistivity_times_mean_free_path_along_best_axis_1e-16_ohm_m2": 24.7, "resistivity_times_mean_free_path_along_worst_axis_1e-16_ohm_m2": 75.5}, "ground_state": {"method": "r²SCAN", "program": "dft", "energy_above_hull_meV_per_atom": 108, "magnetic_order": "none"}, "notes_on_the_results": {"notes": ["The plasma frequency is 2.56 eV along b, 2.12 at 21° from a and 1.46 at 10° from [101], with a root mean square of 2.09. On their own k-mesh, these sums have 0.45 states per eV and atom at the Fermi level.", "The resistivity times λ is 24.7 × 10⁻¹⁶ Ω m² along b, 38.1 at 17° from a and 75.5 at 17° from the normal to the ab plane, with a harmonic mean of 37.5."]}, "run_times": {"this_property": ["r²SCAN single point with band energies, 5 runs (14 atoms, 120 k-points): from 26 s (bands at 320 k-points) to 45 s (bands at 66 k-points) on 16 vCPUs, summing to 2.9 min.", "BoltzTraP2, band interpolation and Boltzmann transport, 3 runs (14 atoms, 6 bands): from 2 s (66 irreducible k-points) to 3 s (424 irreducible k-points) on 4 vCPUs (Intel Xeon), summing to 7 s.", "Together these used 47 vCPU-minutes."]}}